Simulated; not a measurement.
{"material": "amorphous SiO₂/largely crystalline HfO₂ with an oxide layer of 75% Rb and 25% Ti", "family": "dipole layers between amorphous silica and largely crystalline hafnia", "design": {"dopant": "Ti", "codopant": "Rb", "share": 75}, "added_cations_1e14_per_cm2": {"Rb": 5.44, "Ti": 1.81}, "method": "Learned potentials made this structure. NEP89 quenched the two films, and PET-MAD relaxed them, and then, with every mass set to 25 u, melted the middle of the stack at 5000 K, held it at 3200 K for 4.5 ps, cooled it to 1400 K in 9 ps and then to 100 K, and relaxed it. r²SCAN at 500 eV (PAW, Γ point, dipole correction) then relaxed it for up to 12 steps, towards 0.12 eV/Å. Atoms tagged 0 stayed where the potentials put them, and those tagged 2 moved as one body. The undoped stacks' and crystalline oxides' values were calculated beforehand in the DFT code, with the same PAW files. A threshold shift is the vacuum step of a blank, which is the same stack with a layer of HfO₂, less this stack's.", "check_against_measurements": "This method missed its check: for six elements, differences between mean shifts were 0.32 V off, where 0.25 was allowed and predicting no change gives 0.44. That supports a large change's direction, and not its size. The other quantities are unchecked. No measured shift was compared for Rb. Measured with Ti alone, in other stacks: about +0.25 V for 1 nm of its oxide (Maeng et al., Applied Physics Letters 96, 082905, 2010).", "limits": "There is no silicon channel, gate metal or fixed charge, and the layer was put at the interface by hand. The potentials have no explicit long-range electrostatics. PET-MAD's energies favour large dipoles more than r²SCAN's do, so it probably exaggerates differences between layers. The slab's free faces can set its gap. The melt's height is fixed by an assumed volume for each oxide, which the added thickness mostly repeats.", "note": "This is one small glass. Its step scatters from glass to glass by 0.6 to 1.2 V, depending on the layer, so only the mean of many is a prediction. A state's shares are as the DFT code divides it among the atoms, and another division would give other shares.", "zero_of_the_shifts": "The blank only adds HfO₂ to HfO₂, which should shift nothing, yet its vacuum step lies 0.26 ± 0.05 V from that of the stack with no layer, for an unknown cause. So the zero of these shifts is unsure by about that much, and those from the blank were mostly more negative than the measured ones.", "threshold_shift_of_all_cells_V": {"mean": -1.564, "standard_error": 0.106, "cells": 126, "mean_from_the_stack_with_no_layer": -1.302}, "r2SCAN": {"vacuum_step_hafnia_less_silica_eV": 0.939, "slab_gap_eV": 3.064, "highest_filled_state_shares": {"O": 0.95, "Si": 0.0, "Hf": 0.05, "Rb": 0.0, "Ti": 0.0}, "lowest_empty_state_shares": {"O": 0.24, "Si": 0.02, "Hf": 0.01, "Rb": 0.01, "Ti": 0.71}, "threshold_shift_V": -2.234, "largest_force_left_eV_per_angstrom": 0.082, "dopants": {"Rb": {"effective_coordination_number": 6.64, "oxygen_bond_angstrom": 2.969, "share_of_its_oxygens_on_Si": 0.55, "share_of_its_oxygens_on_Hf": 0.47}, "Ti": {"effective_coordination_number": 3.63, "oxygen_bond_angstrom": 1.802, "share_of_its_oxygens_on_Si": 0.43, "share_of_its_oxygens_on_Hf": 0.29}}, "Si_O_Si_bridges": 42, "oxygens_on_one_Si": 12, "O_O_bonds": 0}, "structure_from_the_learned_potentials": {"cell_angstrom": [10.5, 10.5, 29.0], "elements": "O O Si O O O O Si O O O Si O O O Si O Si Si O O O O O O O Si O Si Si O O O Si O O Si O Si O Si O O O O Si O O Si O Si O O O O Si O O Si O O Si Si O O Si Si O Si Si O O O O Hf O O O O O O O O O Hf Hf O Hf Hf O O Hf O Hf O O O Hf O Hf Hf O O O O O O Hf Hf O O O Hf Hf O O Hf O Hf O O Hf O O O Hf O O O O Hf Hf O Hf O O O Hf O O O O Hf Hf O O Rb O Ti Rb Rb Ti O Rb Rb Rb O O O", "tags": "100010011000011001001011001001101010111110011001111100111000010011110011221211122212221211122112112121212221221112121211222212211112221121112121111111111111111", "positions_angstrom": [[6.389, 9.074, 9.727], [10.329, 9.98, 5.294], [3.38, 1.358, 5.997], [6.757, 5.049, 8.191], [0.738, 9.637, 9.826], [6.169, 8.656, 5.494], [4.841, 9.188, 7.676], [5.096, 6.154, 11.905], [6.124, 5.337, 15.398], [3.032, 5.545, 5.069], [8.821, 7.913, 5.37], [7.364, 7.682, 6.038], [7.902, 3.769, 6.222], [8.248, 7.344, 10.207], [3.474, 1.874, 10.27], [0.332, 0.782, 6.113], [10.494, 8.426, 7.403], [4.326, 2.049, 8.924], [10.331, 9.633, 8.492], [9.469, 2.91, 8.218], [9.529, 3.779, 10.752], [4.723, 3.605, 8.818], [5.156, 5.695, 10.33], [5.569, 0.954, 8.984], [10.488, 4.592, 6.514], [1.016, 7.548, 5.104], [10.383, 3.198, 9.528], [3.54, 8.05, 5.732], [9.413, 3.357, 6.658], [4.898, 4.762, 14.516], [4.763, 0.594, 12.25], [0.295, 0.471, 7.716], [0.544, 1.83, 10.126], [10.304, 8.426, 5.772], [5.296, 4.887, 12.893], [1.853, 0.997, 5.677], [0.716, 0.391, 10.919], [6.326, 7.223, 12.082], [2.721, 6.682, 13.656], [7.63, 7.22, 18.878], [3.632, 0.501, 11.207], [9.912, 2.078, 5.79], [6.963, 6.157, 5.734], [6.935, 3.801, 10.502], [0.899, 4.427, 9.002], [3.625, 4.202, 5.835], [1.872, 6.428, 7.235], [2.578, 8.183, 14.244], [7.723, 8.412, 9.11], [3.856, 9.786, 10.072], [5.902, 4.534, 9.479], [2.095, 0.333, 11.739], [3.558, 1.579, 7.604], [3.666, 2.724, 5.146], [5.382, 3.205, 17.399], [5.129, 9.864, 9.096], [3.71, 6.888, 12.269], [4.324, 0.111, 5.53], [2.386, 6.914, 5.751], [5.187, 4.408, 6.203], [7.48, 7.823, 7.637], [7.924, 7.087, 11.814], [4.714, 9.126, 6.075], [2.556, 3.998, 7.059], [10.038, 0.082, 11.951], [8.152, 4.029, 11.602], [3.167, 6.759, 17.996], [3.647, 5.8, 14.687], [6.7, 4.818, 6.58], [1.29, 4.928, 7.471], [8.321, 5.556, 12.112], [8.788, 9.638, 8.98], [6.401, 5.776, 23.866], [1.15, 8.53, 22.106], [3.863, 3.895, 18.563], [1.142, 5.802, 21.914], [2.794, 0.449, 15.477], [8.204, 0.186, 14.04], [7.802, 4.833, 17.873], [4.654, 8.532, 22.094], [4.653, 0.556, 21.909], [6.401, 0.526, 23.862], [8.755, 8.091, 12.732], [2.898, 5.777, 23.86], [9.903, 9.65, 22.403], [8.149, 1.813, 23.499], [2.708, 4.453, 20.259], [8.149, 7.062, 23.496], [4.103, 1.816, 16.181], [4.068, 2.295, 19.707], [10.412, 7.237, 19.285], [4.65, 1.814, 23.493], [4.649, 3.28, 22.104], [4.621, 0.488, 19.764], [2.548, 7.319, 19.476], [9.9, 8.214, 23.931], [6.364, 9.889, 20.312], [8.118, 0.379, 19.751], [6.398, 8.217, 23.918], [6.624, 6.436, 16.993], [4.65, 7.066, 23.488], [8.156, 9.857, 17.906], [6.398, 2.967, 23.927], [6.553, 4.417, 20.243], [1.146, 3.277, 22.103], [9.898, 5.772, 23.866], [8.156, 8.526, 22.106], [1.213, 8.94, 19.528], [9.896, 4.396, 22.396], [9.897, 2.965, 23.924], [9.923, 9.796, 20.163], [2.798, 2.803, 17.353], [8.075, 5.489, 19.803], [2.897, 4.398, 22.396], [4.3, 0.032, 17.807], [2.904, 8.216, 23.917], [1.923, 9.25, 15.8], [9.904, 0.524, 23.875], [6.154, 10.096, 17.182], [2.95, 7.928, 16.949], [2.898, 2.966, 23.923], [2.903, 9.649, 22.392], [8.156, 0.551, 21.918], [4.652, 5.802, 21.911], [9.954, 4.652, 20.177], [1.149, 1.813, 23.495], [2.905, 0.525, 23.86], [0.656, 9.224, 17.645], [10.227, 2.263, 14.276], [8.524, 7.127, 16.399], [7.344, 2.873, 17.801], [6.4, 4.398, 22.398], [8.147, 3.273, 22.103], [1.147, 7.064, 23.495], [2.147, 5.442, 17.926], [5.959, 8.236, 16.574], [8.148, 5.801, 21.914], [1.191, 5.655, 19.788], [6.465, 1.142, 18.648], [2.826, 9.954, 20.192], [1.146, 0.555, 21.914], [1.405, 5.931, 13.234], [6.407, 9.649, 22.392], [9.178, 8.164, 17.874], [4.378, 3.259, 14.782], [7.959, 3.044, 12.834], [1.004, 1.996, 19.462], [8.732, 2.124, 19.126], [8.575, 2.042, 14.372], [7.297, 0.857, 11.258], [2.082, 3.045, 13.144], [9.518, 9.63, 13.493], [5.837, 0.782, 15.729], [5.33, 9.132, 13.925], [9.999, 5.146, 15.135], [1.189, 6.853, 10.709], [4.636, 6.024, 18.027], [0.128, 9.33, 14.827], [8.128, 2.591, 16.055]]}, "structure_after_r2SCAN": {"cell_angstrom": [10.5, 10.5, 29.0], "elements": "O O Si O O O O Si O O O Si O O O Si O Si Si O O O O O O O Si O Si Si O O O Si O O Si O Si O Si O O O O Si O O Si O Si O O O O Si O O Si O O Si Si O O Si Si O Si Si O O O O Hf O O O O O O O O O Hf Hf O Hf Hf O O Hf O Hf O O O Hf O Hf Hf O O O O O O Hf Hf O O O Hf Hf O O Hf O Hf O O Hf O O O Hf O O O O Hf Hf O Hf O O O Hf O O O O Hf Hf O O Rb O Ti Rb Rb Ti O Rb Rb Rb O O O", "tags": "100010011000011001001011001001101010111110011001111100111000010011110011221211122212221211122112112121212221221112121211222212211112221121112121111111111111111", "positions_angstrom": [[6.389, 9.116, 9.708], [10.329, 9.98, 5.294], [3.38, 1.358, 5.997], [6.757, 5.049, 8.191], [0.701, 9.647, 9.841], [6.169, 8.656, 5.494], [4.841, 9.188, 7.676], [5.09, 6.304, 11.802], [6.342, 5.654, 15.254], [3.032, 5.545, 5.069], [8.821, 7.913, 5.37], [7.364, 7.682, 6.038], [7.902, 3.769, 6.222], [8.291, 7.44, 10.194], [3.416, 1.879, 10.242], [0.332, 0.782, 6.113], [10.494, 8.426, 7.403], [4.311, 2.058, 8.931], [10.331, 9.633, 8.492], [9.469, 2.91, 8.218], [9.499, 3.882, 10.722], [4.723, 3.605, 8.818], [5.148, 5.785, 10.241], [5.554, 0.972, 8.991], [10.488, 4.592, 6.514], [1.016, 7.548, 5.104], [10.357, 3.237, 9.537], [3.54, 8.05, 5.732], [9.413, 3.357, 6.658], [5.089, 5.031, 14.444], [4.689, 0.654, 12.247], [0.295, 0.471, 7.716], [0.5, 1.866, 10.127], [10.304, 8.426, 5.772], [5.396, 5.075, 12.796], [1.853, 0.997, 5.677], [0.657, 0.425, 10.918], [6.297, 7.404, 11.962], [2.796, 6.83, 13.619], [7.86, 7.633, 18.7], [3.572, 0.512, 11.194], [9.912, 2.078, 5.79], [6.963, 6.157, 5.734], [6.907, 3.85, 10.515], [0.894, 4.44, 8.996], [3.625, 4.202, 5.835], [1.872, 6.428, 7.235], [2.582, 8.363, 14.095], [7.723, 8.47, 9.089], [3.834, 9.804, 10.06], [5.884, 4.563, 9.476], [2.039, 0.351, 11.726], [3.558, 1.579, 7.604], [3.666, 2.724, 5.146], [5.584, 3.57, 17.282], [5.112, 9.884, 9.096], [3.675, 6.981, 12.148], [4.324, 0.111, 5.53], [2.386, 6.914, 5.751], [5.187, 4.408, 6.203], [7.48, 7.823, 7.637], [7.9, 7.207, 11.798], [4.714, 9.126, 6.075], [2.556, 3.998, 7.059], [9.954, 0.146, 11.918], [8.13, 4.124, 11.603], [3.397, 7.133, 17.82], [3.868, 6.108, 14.63], [6.7, 4.818, 6.58], [1.29, 4.928, 7.471], [8.282, 5.666, 12.06], [8.768, 9.701, 8.904], [6.652, 6.202, 23.714], [1.402, 8.956, 21.954], [4.044, 4.278, 18.377], [1.394, 6.229, 21.762], [2.984, 0.724, 15.324], [8.25, 0.34, 14.094], [8.099, 5.242, 17.726], [4.906, 8.958, 21.942], [4.905, 0.983, 21.757], [6.652, 0.952, 23.71], [8.722, 8.206, 12.723], [3.15, 6.204, 23.708], [10.155, 10.076, 22.251], [8.4, 2.239, 23.347], [2.948, 4.871, 20.09], [8.401, 7.488, 23.344], [4.294, 2.082, 16.108], [4.265, 2.689, 19.54], [10.631, 7.636, 19.149], [4.902, 2.241, 23.341], [4.901, 3.707, 21.952], [4.862, 0.897, 19.637], [2.786, 7.725, 19.281], [10.152, 8.641, 23.779], [6.612, 10.279, 20.156], [8.367, 0.767, 19.617], [6.65, 8.644, 23.766], [6.914, 6.79, 16.823], [4.902, 7.493, 23.336], [8.425, 10.262, 17.75], [6.65, 3.393, 23.775], [6.845, 4.807, 20.05], [1.398, 3.704, 21.951], [10.149, 6.199, 23.714], [8.408, 8.953, 21.954], [1.456, 9.339, 19.405], [10.147, 4.823, 22.244], [10.149, 3.391, 23.772], [10.172, 10.209, 20.011], [2.968, 3.165, 17.176], [8.34, 5.934, 19.669], [3.148, 4.824, 22.244], [4.558, 0.44, 17.651], [3.155, 8.643, 23.765], [2.064, 9.545, 15.651], [10.155, 0.951, 23.723], [6.429, 10.483, 17.05], [3.204, 8.284, 16.739], [3.149, 3.392, 23.771], [3.155, 10.076, 22.24], [8.408, 0.977, 21.766], [4.903, 6.228, 21.759], [10.203, 5.061, 20.02], [1.4, 2.24, 23.343], [3.156, 0.952, 23.708], [0.92, 9.592, 17.501], [10.288, 2.374, 14.188], [8.813, 7.471, 16.244], [7.538, 3.302, 17.784], [6.652, 4.825, 22.246], [8.398, 3.7, 21.951], [1.399, 7.49, 23.343], [2.34, 5.841, 17.744], [6.26, 8.608, 16.467], [8.399, 6.228, 21.762], [1.428, 6.066, 19.66], [6.696, 1.529, 18.525], [3.072, 10.357, 20.025], [1.397, 0.981, 21.762], [1.513, 5.954, 13.349], [6.658, 10.076, 22.24], [9.419, 8.552, 17.714], [4.569, 3.534, 14.707], [7.967, 3.137, 12.828], [1.225, 2.401, 19.361], [8.961, 2.526, 19.032], [8.64, 2.213, 14.399], [7.202, 0.912, 11.38], [2.239, 3.058, 13.168], [9.504, 9.749, 13.519], [6.062, 1.118, 15.571], [5.322, 9.241, 13.951], [10.601, 5.07, 15.687], [0.844, 6.793, 10.933], [4.856, 6.385, 17.856], [0.21, 9.564, 14.773], [8.35, 2.903, 16.059]]}, "run_times": ["melt and quench of 2 cells with the learned potential PET-MAD, 64 runs (159 atoms): 2,963 to 5,869 s each on 4 vCPUs (AMD EPYC, Intel Xeon).", "r²SCAN relaxation, 126 runs (159 atoms): 98 to 1,283 s each on 16 vCPUs (AMD EPYC, Intel Xeon).", "HSE06 single point, 4 runs (159 atoms): 597 to 708 s each on 16 vCPUs (AMD EPYC)."]}